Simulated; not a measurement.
{"formula": "MgZnTeSe", "space_group": "R3m", "property": "point defect", "of": {"defect": "Se on Te's site"}, "method": {"name": "r²SCAN+rVV10 supercell at one k-point, searched from several starting structures in PBEsol, corrected for its size, and set against HSE06's band edges", "program": "VASP 6.6.1, with our DFT code for the band edges and the permittivity, and pydefect 0.10.1 for the correction"}, "notes": ["Charges from +2 to −2 were calculated, in a supercell of 48 atoms whose images lie 11.3 Å apart. There, at one mean-value k-point, away from Γ, VASP relaxed 15 defect structures with PBEsol, and then, with r²SCAN+rVV10, the best at each charge that the defect held. A relaxation stops, often at its first step in the second functional, once it is predicted to gain under 4 meV more in the first or 8 meV in the second, and that gain is counted. One that runs out of steps may have up to 50 meV left. The size correction (after Kumagai and Oba) uses a static permittivity of 8.4.", "An electron that might trap itself beside it wasn't sought. Only the nearest neighbours are listed, so longer bonds may be left out. HSE06 often makes so wide a gap too narrow, by a few tenths of an eV or, in the widest, by over 2 eV, so levels may lie further from one edge or both than is given, and one just inside the true gap may be missed. The edges' error also passes into the formation energies of charged states, and of those with a shallow or localised carrier.", "The remaining notes are on the crystal's structure and ground state.", "The gap in r²SCAN+rVV10 is typically 20 to 30% too narrow, by our tests.", "With spin–orbit coupling a gap in r²SCAN+rVV10 is usually too narrow, so it needn't be nearer the real one than the gap without."], "caution": "Some of these results are doubtful; see the notes after them.", "values": {"host_band_gap_eV": 2.54, "stable_charges": [0], "transition_levels": [], "formation_energy_with_fermi_level_at_valence_band_top_eV": {"0": 0.12}, "formation_energy_with_fermi_level_in_mid_gap_eV": 0.12, "growth_for_these_energies": {"favours_the_defect": "most", "chemical_potentials_from_elements_at_0_K_eV": {"Se": -0.59, "Te": 0.0}, "in_equilibrium_with": ["the phases into which the crystal would decompose, in its place", "solid ZnTe from the Materials Project", "solid ZnSe from the Materials Project"]}, "opposite_growth": {"chemical_potentials_from_elements_at_0_K_eV": {"Se": -0.98, "Te": -0.09}, "in_equilibrium_with": ["the phases into which the crystal would decompose, in its place", "solid MgSe from the Materials Project", "solid MgTe from the Materials Project"], "adds_to_formation_energy_eV": 0.3}}, "structure": {"cell": {"a": 4.263, "c": 20.817}, "sites": [["Mg", "3a", 0, 0, 0], ["Zn", "3a", 0, 0, 0.4881], ["Te", "3a", 0, 0, 0.8654], ["Se", "3a", 0, 0, 0.37]], "relaxed_in": "r²SCAN+rVV10", "starting_structure": "a calculated one, made by putting other elements into a structure from the Materials Project or the Crystallography Open Database and relaxing it with the learned potential PET-OMat"}, "ground_state": {"method": "r²SCAN+rVV10", "program": "our DFT code", "energy_above_hull_meV_per_atom": 38, "magnetic_order": "none"}, "notes_on_the_results": {"notes": ["Aligned by the mean electrostatic potential, HSE06's valence-band top lies 0.27 eV below r²SCAN+rVV10's, and its conduction-band bottom 0.10 eV above r²SCAN+rVV10's, whose gap is 2.16 eV with the supercell's settings. These values leave out spin–orbit coupling, which narrows the ground state's gap by 0.25 eV. Unless it is said below, a deep level stays put while those edges move, so its depth changes by that edge's shift.", "The defect is neutral at every Fermi level, with no level in the gap.", "At a charge of 0, it has 3 Zn at 2.49 Å and 1 Mg at 2.63 Å, where Te had 3 Zn at 2.63 Å and 1 Mg at 2.80 Å.", "These energies put the crystal 38 meV per atom above its competing phases of other formulas, so it is taken as level with them, which narrows the chemical potentials' range or fixes them."], "on_the_method": {"known_error": "This sort of defect wasn't checked systematically, but donors' levels deeper than 0.1 eV were 0.4 eV from measured ones on average, and anion vacancies' 0.6 eV; formation energies were 0.5 eV off for Schottky and Frenkel pairs, nearly all in halides, and a like calculation of neutral oxygen vacancies was 0.8 eV off."}}, "run_times": {"this_property": ["Our DFT code, r²SCAN single point, 2 runs (4 atoms): 8 s (108 k-points) and 24 s (392 k-points) on 4 vCPUs.", "Our DFT code, r²SCAN single point with band energies, 2 runs (4 atoms, 108 k-points): 4 s (bands at 3 k-points) and 12 s (bands at 68 k-points) on 4 vCPUs (Intel Xeon).", "Our DFT code, HSE06 single point (4 atoms, 108 k-points): 14 s on 16 vCPUs (AMD EPYC).", "Our DFT code, r²SCAN single point with band energies (4 atoms, 196 k-points, bands at 4 k-points): 7 s on 4 vCPUs (AMD EPYC).", "Our DFT code, r²SCAN DFPT Γ-point phonons, permittivity and Born charges with their ground state (4 atoms, 196 k-points, further k-points of its own for the field's response): 57 s on 4 vCPUs (AMD EPYC).", "pydefect, finite-size charge corrections, 12 runs: 2 to 3 s each on 4 vCPUs (AMD EPYC), summing to 30 s.", "Its runs, timed or not, include those on the perfect crystal, and any on an element, but not those behind its hull of competing phases."]}}